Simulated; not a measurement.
{"formula": "Ca4SbAsI2", "space_group": "P2/m", "property": "Mössbauer parameters", "of": {"nucleus": "121Sb"}, "method": {"name": "r²SCAN+rVV10", "program": "dft", "known_error": "In our tests its isomer shifts missed 16 measured ones by 0.5 mm/s on average, and its quadrupole couplings missed 83 measured ones of various elements, three of them Sb's, by 10% in the median."}, "notes": ["The parameters are for atoms at rest. Velocities are for the γ ray of 37.13 keV. The coupling is eQVzz, for the ground level's tabulated quadrupole moment Q of −543 mb (Stone, IAEA, INDC(NDS)-0833, 2021).", "The isomer shift is against InSb, from the density at the nucleus by a straight line that is fitted to the measured shifts of 16 sites. In our tests that line put InSb itself at +0.47 mm/s, and not at zero. How well it ranks similar crystals hasn't been tested.", "Spin–orbit coupling is left out, which can move the gradients at and beside Sb and I. In our tests it moved some heavy elements' by next to nothing, and Bi's in Bi₂Se₃ by over half.", "The remaining notes are on the crystal's structure and ground state.", "The gap in r²SCAN+rVV10 is typically 20 to 30% too narrow, by our tests."], "structure": {"cell": {"a": 7.773, "b": 4.474, "c": 7.869, "beta": 109.23}, "sites": [["Ca", "2m", 0.2768, 0, 0.801], ["Ca", "2n", 0.2462, 0.5, 0.2032], ["Sb", "1a", 0, 0, 0], ["As", "1e", 0.5, 0.5, 0], ["I", "1f", 0, 0.5, 0.5], ["I", "1g", 0.5, 0, 0.5]], "relaxed_in": "r²SCAN+rVV10", "starting_structure": "a calculated one from the Alexandria database"}, "values": {"sites": {"Sb": {"isomer_shift_mm_per_s": 1.68, "quadrupole_coupling_mm_per_s": -1.92, "Vzz_1e21_V_per_m2": 4.37, "asymmetry": 0.78, "Vzz_axis": "at 56° to its shortest bond (to Ca)"}}}, "ground_state": {"method": "r²SCAN+rVV10", "program": "dft", "energy_above_hull_meV_per_atom": 19, "magnetic_order": "none"}, "notes_on_the_results": {"notes": ["By Löwdin's projections, Sb's valence shell holds 1.55 s and 4.36 p electrons, of which the p orbital along the axis of Vzz holds 1.47 electrons, and the two across it 1.44 each on average. These counts move charge from anions to cations, so they compare only between sites with like neighbours, and to about 0.03 electron. In our tests an imbalance of under 0.2 electron followed the gradient poorly. In a few test crystals an s electron was worth about −19 mm/s of shift, and a p electron +1."]}, "run_times": {"this_property": ["r²SCAN+rVV10 single point with electric field gradients (8 atoms, 144 k-points): 21 s on 4 vCPUs (Intel Xeon).", "r²SCAN+rVV10 single point (8 atoms, 144 k-points): 39 s on 4 vCPUs (Intel Xeon).", "Together these used 4.0 vCPU-minutes."]}}